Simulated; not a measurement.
{"formula": "MnZn3", "space_group": "Pm-3m", "property": "relaxed structure and formation energy", "method": {"name": "r²SCAN", "program": "dft", "known_error": "On magnetic metals in our tests, it missed measured formation enthalpies by 0.08 eV per atom and volumes by 2% on average. Its competing phases and elements may have used one too. Put on one zero, their energies agreed within 0.13 meV per atom in nine of ten, but about one magnetic run in fifty ended in another state."}, "notes": ["A learned potential took the relaxation's first steps, and DFT finished it. No distortion of lower symmetry was looked for, except any that an order of spins or orbitals brings, so the crystal may be unstable against one.", "The hull is built from a list of measured and predicted phases of these elements, in the same method. Most of those were relaxed by a learned potential and then loosely by DFT, which in a few left the potential's cell as it was.", "In our tests the cohesive energies of 22 transition metals missed by 0.4 eV per atom on average, and a compound carries its elements' errors in proportion.", "The states at the Fermi level are averaged over about 0.1 eV.", "The formation energy is relative to antiferromagnetic δ-Mn (lower in r²SCAN than its usual form) and hcp Zn.", "r²SCAN can give a metal moments that are too large, or that the real one lacks, and can choose the wrong order."], "caution": "Some of these results are doubtful; see the notes after them.", "structure": {"cell": {"a": 3.809}, "sites": [["Mn", "1a", 0, 0, 0], ["Zn", "3c", 0, 0.5, 0.5]], "relaxed_in": "r²SCAN", "before_relaxation": {"source": "a measured one from the Crystallography Open Database", "space_group": "Pm-3m", "cell": {"a": 3.86}, "sites": [["Mn", "1a", 0, 0, 0], ["Zn", "3c", 0, 0.5, 0.5]]}}, "values": {"formation_energy_eV_per_atom": -0.101, "energy_above_hull_meV_per_atom": 0, "cohesive_energy_eV_per_atom": 2.01, "band_gap_eV": 0.0, "states_at_fermi_level_per_eV_per_atom": 0.37, "unenhanced_sommerfeld_coefficient_mJ_per_K2_per_mol_of_atoms": 0.87, "density_g_per_cm3": 7.54, "volume_Å3_per_atom": 13.82, "magnetic_order": "antiferromagnetic", "kind_of_order_is_decided_in_this_method": true, "net_moment_μB_per_formula_unit": 0.0, "dimensions_of_bonding": 3, "is_polar": false, "nearest_neighbours_Å": {"Mn–Zn": 2.69}, "neighbours": {"Mn": "12 Zn at 2.69 Å [cuboctahedron]", "Zn": "4 Mn at 2.69 Å and 8 Zn at 2.69 Å [cuboctahedron]"}, "shortest_distances_of_other_pairs_Å": {"Mn–Mn": 3.81}, "lowest_mixture_of_other_formulas": [{"formula": "MnZn5", "space_group": "Cmmm", "share_of_atoms": 0.5, "formation_energy_eV_per_atom": -0.056, "structure_is_from": "Alexandria"}, {"formula": "MnZn2", "space_group": "P6_3/mmc", "share_of_atoms": 0.5, "formation_energy_eV_per_atom": -0.105, "structure_is_by_analogy": true}], "energy_above_that_mixture_meV_per_atom": -21}, "measured": ["Measured at an unlisted temperature: a = 3.860 Å (Nakagawa and Hori, Journal of the Physical Society of Japan 19, 2082, 1964; COD 1522570). The relaxed volume is 3.9% smaller.", "The measured magnetic order is antiferromagnetic, in ferromagnetic planes that alternate along c, by neutron diffraction (Nakagawa and Hori, Journal of the Physical Society of Japan, 1964).", "A real order can be non-collinear, or repeat over a longer distance than any of the few arrangements that are calculated.", "Measured: volume 14.38 Å³/atom (diffraction)."], "notes_on_the_results": {"notes": ["Another structure of this formula, one from the Materials Project in space group P6_3/mmc, lies 4 meV per atom above the crystal, which counts as a tie, and its volume is about 2% larger.", "The relaxed crystal is itself among the listed phases, one from the Materials Project, and the Materials Project or the COD lists a sample in its space group.", "In its magnetic order, a distortion strains the crystal by up to 0.4%, which is averaged out in the structure that is given."]}, "run_times": {"relaxation_and_ground_state": ["r²SCAN single point, 8 runs (spin-polarised): from 4 s (4 atoms, 256 k-points) to 19 s (8 atoms, 810 k-points) on 4 vCPUs, summing to 65 s.", "r²SCAN relaxation, 6 runs (spin-polarised): from 7 s (4 atoms, 686 k-points, 6 steps) to 23 s (8 atoms, 810 k-points, 4 steps) on 4 vCPUs, summing to 80 s.", "r²SCAN single point with band energies (8 atoms, 784 k-points, bands at 198 k-points, spin-polarised): 26 s on 4 vCPUs (Intel Xeon 6975P-C).", "Together these used 11 vCPU-minutes."]}}